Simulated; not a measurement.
{"formula": "AgVO3", "space_group": "Cm", "property": "point defect", "of": {"defect": "O vacancy", "site": ["O", "2a", 0.4279, 0, 0.8517]}, "method": {"name": "r²SCAN supercell at one k-point, searched from several starting structures in PBEsol, corrected for its size, and set against HSE06's band edges", "program": "VASP 6.6.1, with our DFT code for the band edges and the permittivity, and pydefect 0.10.1 for the correction", "known_error": "Seven anion vacancies' levels were 0.6 eV from measured ones on average; formation energies were 0.5 eV off for Schottky and Frenkel pairs, nearly all in halides, and a like calculation of neutral oxygen vacancies was 0.8 eV off."}, "notes": ["The remaining notes are on the crystal's structure and ground state.", "r²SCAN puts Cu's and Ag's filled d levels too high, so such a compound's gap is typically 0.8 to 1.5 eV too narrow, and can close."], "caution": "Some of these results are doubtful; see the notes after them.", "values": {"host_band_gap_eV": 2.85, "stable_charges": [2, 1, -1], "transition_levels": [{"charges": "+2/+1", "above_valence_band_eV": 1.45, "below_conduction_band_eV": 1.4}, {"charges": "+1/-1", "above_valence_band_eV": 2.27, "below_conduction_band_eV": 0.58}], "formation_energy_with_fermi_level_at_valence_band_top_eV": {"+2": -1.72, "+1": -0.27, "0": 2.42, "-1": 4.27}, "formation_energy_with_fermi_level_in_mid_gap_eV": 1.13, "growth_for_these_energies": {"chemical_potentials_from_elements_at_0_K_eV": {"O": -1.05}, "in_equilibrium_with": ["elemental Ag", "solid AgV₃O₈ from the Materials Project"]}, "unpaired_electrons": {"+2": 0, "+1": 1, "-1": 1}, "capture_of_a_carrier": {"charge_before": 1, "captures": "hole", "zero_phonon_line_eV": 1.45, "relaxation_energy_eV": 0.46, "mean_phonon_energy_meV": 84, "huang_rhys_factor": 5.4, "classical_barrier_to_nonradiative_capture_eV": 0.55, "emission_peak_if_radiative_eV": 1.0, "emission_width_at_300_K_eV": 0.48}}, "structure": {"cell": {"a": 18.106, "b": 3.553, "c": 8.012, "beta": 104.64}, "sites": [["Ag", "2a", 0, 0, 0], ["Ag", "2a", 0.0988, 0, 0.7311], ["Ag", "2a", 0.2973, 0, 0.9079], ["Ag", "2a", 0.5508, 0, 0.3697], ["V", "2a", 0.2294, 0, 0.4303], ["V", "2a", 0.4205, 0, 0.6383], ["V", "2a", 0.6772, 0, 0.0944], ["V", "2a", 0.8719, 0, 0.3021], ["O", "2a", 0.1428, 0, 0.4645], ["O", "2a", 0.2005, 0, 0.1529], ["O", "2a", 0.2894, 0, 0.6247], ["O", "2a", 0.3601, 0, 0.3651], ["O", "2a", 0.4279, 0, 0.8517], ["O", "2a", 0.5129, 0, 0.6302], ["O", "2a", 0.5852, 0, 0.104], ["O", "2a", 0.6712, 0, 0.8814], ["O", "2a", 0.7389, 0, 0.3607], ["O", "2a", 0.8126, 0, 0.1024], ["O", "2a", 0.8989, 0, 0.575], ["O", "2a", 0.9587, 0, 0.27]], "relaxed_in": "r²SCAN", "starting_structure": "a calculated one from the Materials Project"}, "ground_state": {"method": "r²SCAN", "program": "our DFT code", "energy_above_hull_meV_per_atom": 0, "magnetic_order": "none"}, "notes_on_the_results": {"notes": ["Charges from +2 to −2 were calculated, in a supercell of 80 atoms whose images lie 10.5 Å apart. There, at one mean-value k-point, away from Γ, VASP relaxed twelve defect structures with PBEsol, and then, with r²SCAN, the best at each charge that the defect held. A relaxation stops, often at its first step in the second functional, once it is predicted to gain under 4 meV more in the first or 8 meV in the second, and that gain is counted. One that runs out of steps may have up to 50 meV left. The size correction (after Kumagai and Oba) uses a static permittivity of 11 to 22 by axis. Of two sites it is on the one that is lowest at a charge of +2, by 0.84 eV in PBEsol. Its other charges were started only there, and on another site its levels may differ. Of the twelve sites that O has, only three were calculated.", "Aligned by the mean electrostatic potential, HSE06's valence-band top lies 0.70 eV below r²SCAN's, and its conduction-band bottom 0.45 eV above r²SCAN's, whose gap is 1.70 eV with the supercell's settings. Unless it is said below, a deep level stays put while those edges move, so its depth changes by that edge's shift.", "The level (+1/−1) takes more than one electron at once (negative U), and there the charge 0 lies 0.42 eV higher.", "At a charge of +2, one O atom nearby moves 2.5 Å, into the empty site (so that the vacancy is then on that atom's site), and then has 1 V at 1.66 Å. At a charge of +1, with one unpaired electron and 67% of the atoms' spin on one V, one O atom nearby moves 2.5 Å, into the empty site (so that the vacancy is then on that atom's site), and then has 1 V at 1.67 Å. At a charge of −1, with one unpaired electron and 75% of the atoms' spin on one V, its nearest V (at first 1.68 Å away) moves about 0.1 Å outwards.", "By these energies the crystal can't form from O₂ at 1000 K and 1 bar (−1.10 eV for O), so the growth that needs the least of that gas is taken, whether or not it is the best.", "At a charge of +1 the defect can capture a hole from the valence-band top, which frees 1.45 eV. The atoms then move, by 1.1 amu^½ Å in mass-weighted distance, and give 0.46 eV to phonons, so the emission peaks at 1.00 eV. Of that relaxation, 0.18 eV is the correction for the cell's size, mostly for the ions' polarisation beyond it. The motion and its forces are only those within the cell. By the forces that set off that motion, the phonons' mean energy is 84 meV, and so the Huang–Rhys factor is 5.4. That makes the band 0.46 eV wide at half its height in the cold, and 0.48 eV at 300 K. The two states' parabolas cross 0.55 eV up, which is the classical barrier to capture without light. Any error in HSE06's gap passes into these energies. Stiff modes rule the phonons' mean energy, so the Huang–Rhys factor is a lower bound. The hole is taken from its band's edge, though by this method it first traps itself in this crystal, by perhaps 0.25 eV, which would lower the zero-phonon line by as much. In our tests in GaN, this method's emission peaks were 0.15 to 0.9 eV too low.", "It didn't settle on every site, so a lower one may have been missed.", "These numbers aren't settled, and are only for information. With the Fermi level at the valence-band top, the formation energy came out at 7.31 eV at a charge of −2.", "With the Fermi level less than 0.86 eV above the valence-band top its energy is below zero, so it would form until it had pushed the Fermi level back.", "At a charge of +2 and +1 the vacancy has moved from the site that is named to a neighbouring one, which may be of another kind. Only the nearest neighbours are listed, so longer bonds may be left out. In such a compound of V, HSE06's gap may be too wide as well as too narrow, and the levels' depths err with it. The edges' error also passes into the formation energies of charged states, and of those with a shallow or localised carrier."]}, "run_times": {"this_property": ["Our DFT code, r²SCAN single point (20 atoms, 60 k-points): 25 s on 4 vCPUs (AMD EPYC).", "Our DFT code, HSE06 single point with band energies (20 atoms, 60 k-points, bands at 4 k-points): 3.6 min on 16 vCPUs (AMD EPYC).", "Our DFT code, r²SCAN single point with band energies (20 atoms, 96 k-points, bands at 4 k-points): 27 s on 4 vCPUs (AMD EPYC).", "Our DFT code, r²SCAN DFPT Γ-point phonons, permittivity and Born charges with their ground state (20 atoms, 80 k-points, further k-points of its own for the field's response): 7 s on one H100 GPU.", "pydefect, finite-size charge corrections, 14 runs: 2 to 4 s each on 4 vCPUs, summing to 37 s.", "Its runs, timed or not, include those on the perfect crystal, and any on an element, but not those behind its hull of competing phases."]}}